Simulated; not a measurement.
{"material": "amorphous Si₀.₆Ti₀.₄O₁.₂₂N₀.₅₂ on GaN", "family": "amorphous insulators on GaN and silicon carbide", "design": {"channel": "GaN", "host": "Si", "guest": "Ti", "share": 0.4, "nitrogen": 0.3}, "what": "one cell of amorphous Si₀.₆Ti₀.₄O₁.₂₂N₀.₅₂", "formula": "Ti17N22O51Si25", "method": "Quenched from the melt with the learned potential PET-MAD, which also gave the vibrations, and relaxed with its cell in r²SCAN (our DFT code). The gap with vibrations is from one snapshot, so its difference from the gap at rest is noisy. A gap is at Γ. It passes over one filled level for every 20 anions, and up to as many empty ones that are spread over fewer than ten atoms. The optical permittivity is from r²SCAN in VASP.", "check_against_measurements": {"summary": "Barriers for holes were compared with 18 photoemission values from three groups, mostly of simple oxides on GaN. A change of insulator within one group's values was 0.63 eV off, against 1.03 eV for predicting no change, but among the metal oxides alone it was hardly better than predicting no change. Barriers for electrons failed the same check (1.6 eV off, no better than no change), and oxynitrides, the interface's own dipole and the other properties are unchecked.", "properties": {"barrier for holes": {"bar": "missed, with an error in a change of 0.63 eV, where 0.5 was allowed and predicting no change gives 1.03", "least_change_taken_as_resolved": "0.65 eV"}}, "failed": {"barrier for electrons": "an error in a change of 1.63 eV, against a bar of 0.50 and 1.60 for predicting no change"}}, "known_limit": "Against 12 measured cases on GaN and SiC, ten of this method's conduction edges were within about 0.8 eV, as often high as low. MgO's was about 3 eV too low, and that of an oxide of Al and Ti 1.5 eV too high. So a change in the barrier for electrons between insulators was no better than predicting none.", "caveats": ["By our own rule, a cell is partly crystallised if its cations' strongest Bragg peak is over half a perfect crystal's. Glassy ones have 0.15 to 0.4 of it, and some lie between.", "The hybrid's gaps of these glasses can miss those of real films by about 2 eV either way. Silica's is 9.9 eV against a measured 8.9 (Afanas'ev and Stesmans, 2000), and MgO's barriers on GaN are 2.3 eV for holes and 0.1 for electrons, against a measured 1.2 and 2.8 (Supardan and colleagues, 2019)."], "quench_ps": 14.1, "partly_crystallised": false, "density_g_cm3": 2.735, "optical_permittivity_zz": 3.416, "gap_ev": {"r2scan": 2.626, "hse06": 3.68, "dielectric_dependent_pbe0": 4.827, "dielectric_dependent_pbe0_with_vibrations": 4.632}, "cations": {"Si": {"anions_around": 3.96, "median_bond_angstrom": 1.631}, "Ti": {"anions_around": 4.588, "median_bond_angstrom": 1.928}}, "largest_force_left_ev_angstrom": 0.039, "structure_from_learned_potential": {"lattice_angstrom": [[11.696, 0.0, 0.0], [0.0, 11.696, 0.0], [0.0, 0.0, 11.696]], "sites_fractional": [["O", 0.6311, 0.719, 0.569], ["O", 0.7983, 0.6518, 0.922], ["O", 0.928, 0.0445, 0.0759], ["N", 0.6102, 0.73, 0.8042], ["Si", 0.8845, 0.3151, 0.253], ["O", 0.2554, 0.9947, 0.0812], ["O", 0.2734, 0.4429, 0.6197], ["Si", 0.0409, 0.698, 0.4707], ["Ti", 0.7744, 0.2942, 0.9988], ["Si", 0.4794, 0.8211, 0.2855], ["N", 0.112, 0.3478, 0.9266], ["Si", 0.9362, 0.0644, 0.9395], ["Ti", 0.2251, 0.9256, 0.9563], ["O", 0.7746, 0.3621, 0.7564], ["Si", 0.7054, 0.1615, 0.5521], ["O", 0.9866, 0.8241, 0.4825], ["Si", 0.715, 0.6007, 0.5537], ["Ti", 0.5118, 0.7773, 0.9373], ["Si", 0.5903, 0.6287, 0.1705], ["Si", 0.8873, 0.9426, 0.1613], ["O", 0.6463, 0.5119, 0.8645], ["N", 0.5696, 0.8991, 0.9919], ["O", 0.7213, 0.65, 0.2091], ["O", 0.4999, 0.6834, 0.2636], ["Si", 0.1052, 0.4788, 0.8703], ["Ti", 0.055, 0.4742, 0.3746], ["O", 0.1729, 0.7026, 0.5214], ["N", 0.5037, 0.8668, 0.6427], ["O", 0.774, 0.8874, 0.1065], ["N", 0.8707, 0.1967, 0.898], ["O", 0.341, 0.8006, 0.9436], ["Si", 0.8828, 0.0952, 0.3726], ["O", 0.989, 0.2698, 0.7172], ["Ti", 0.2498, 0.4824, 0.2383], ["Ti", 0.4701, 0.9877, 0.5328], ["O", 0.9674, 0.0473, 0.4677], ["Ti", 0.2734, 0.5839, 0.5242], ["Ti", 0.7406, 0.027, 0.7763], ["N", 0.8922, 0.4461, 0.3014], ["O", 0.8255, 0.4381, 0.0019], ["O", 0.4132, 0.6525, 0.5388], ["N", 0.1315, 0.7884, 0.0139], ["O", 0.8045, 0.2706, 0.1533], ["N", 0.127, 0.3781, 0.2639], ["Si", 0.4948, 0.7633, 0.5353], ["O", 0.3568, 0.8649, 0.236], ["O", 0.5929, 0.0804, 0.5535], ["O", 0.6442, 0.075, 0.1198], ["N", 0.2277, 0.5303, 0.3858], ["N", 0.0171, 0.6459, 0.3331], ["O", 0.7867, 0.6189, 0.437], ["Ti", 0.0517, 0.7111, 0.1596], ["Si", 0.5203, 0.3858, 0.2277], ["O", 0.4546, 0.3294, 0.5342], ["O", 0.0851, 0.4777, 0.7279], ["Ti", 0.1349, 0.3524, 0.6347], ["N", 0.7549, 0.8894, 0.6895], ["O", 0.1814, 0.1171, 0.2609], ["N", 0.8688, 0.9647, 0.8602], ["O", 0.7663, 0.1348, 0.4315], ["Si", 0.7086, 0.6259, 0.8173], ["Si", 0.8548, 0.2467, 0.754], ["O", 0.2085, 0.5655, 0.9017], ["Si", 0.5783, 0.3781, 0.4911], ["O", 0.2078, 0.6138, 0.1474], ["O", 0.9841, 0.9547, 0.6676], ["N", 0.4294, 0.2075, 0.7792], ["O", 0.3396, 0.0277, 0.4038], ["N", 0.959, 0.7466, 0.7496], ["N", 0.486, 0.8515, 0.4259], ["O", 0.2775, 0.0234, 0.836], ["O", 0.5799, 0.4912, 0.1656], ["O", 0.5301, 0.3983, 0.7293], ["Si", 0.5318, 0.1768, 0.8786], ["Si", 0.0248, 0.9449, 0.5374], ["Si", 0.6443, 0.3876, 0.8091], ["Ti", 0.9467, 0.6049, 0.7096], ["N", 0.7773, 0.5976, 0.6867], ["O", 0.0658, 0.371, 0.4945], ["Si", 0.6432, 0.9337, 0.1077], ["Ti", 0.3987, 0.336, 0.6782], ["O", 0.3834, 0.4039, 0.2241], ["Si", 0.251, 0.0665, 0.5042], ["O", 0.0726, 0.0763, 0.9119], ["Si", 0.6319, 0.8134, 0.6904], ["O", 0.56, 0.2752, 0.1573], ["N", 0.9536, 0.211, 0.3188], ["O", 0.9871, 0.5977, 0.5515], ["Si", 0.3162, 0.1198, 0.7444], ["Ti", 0.2411, 0.6841, 0.0018], ["O", 0.8499, 0.0014, 0.28], ["Si", 0.8835, 0.567, 0.9909], ["O", 0.4337, 0.0989, 0.2103], ["N", 0.6308, 0.2835, 0.91], ["O", 0.585, 0.8855, 0.224], ["O", 0.5725, 0.3735, 0.3544], ["O", 0.985, 0.8506, 0.1898], ["O", 0.1595, 0.9641, 0.5234], ["O", 0.9816, 0.5466, 0.8902], ["Ti", 0.1184, 0.2293, 0.3394], ["O", 0.6174, 0.5043, 0.5313], ["O", 0.5465, 0.6699, 0.0462], ["O", 0.6746, 0.2952, 0.5423], ["Si", 0.8981, 0.8754, 0.746], ["Ti", 0.0946, 0.2248, 0.8431], ["Si", 0.526, 0.1475, 0.1213], ["N", 0.7867, 0.1472, 0.6729], ["N", 0.9367, 0.6187, 0.1145], ["O", 0.1887, 0.1888, 0.4797], ["Ti", 0.3093, 0.0165, 0.2356], ["O", 0.4663, 0.1474, 0.997], ["N", 0.2187, 0.2373, 0.7228], ["N", 0.3445, 0.0648, 0.6134], ["O", 0.6034, 0.0667, 0.8335], ["Ti", 0.8506, 0.6019, 0.2876]]}, "structure_after_r2scan": {"lattice_angstrom": [[11.618, 0.161, -0.357], [0.161, 11.813, 0.044], [-0.357, 0.044, 11.691]], "sites_fractional": [["O", 0.6352, 0.7206, 0.5696], ["O", 0.8067, 0.642, 0.927], ["O", 0.935, 0.0402, 0.0815], ["N", 0.6151, 0.7346, 0.804], ["Si", 0.872, 0.3094, 0.2617], ["O", 0.2635, 0.001, 0.0628], ["O", 0.2723, 0.4606, 0.6263], ["Si", 0.0307, 0.6937, 0.4857], ["Ti", 0.7762, 0.2894, 0.0017], ["Si", 0.4793, 0.8174, 0.2765], ["N", 0.1485, 0.3375, 0.9187], ["Si", 0.9428, 0.0647, 0.9458], ["Ti", 0.2165, 0.9402, 0.9366], ["O", 0.7769, 0.3596, 0.7647], ["Si", 0.7087, 0.1633, 0.5473], ["O", 0.981, 0.8222, 0.4883], ["Si", 0.7142, 0.5982, 0.5596], ["Ti", 0.5072, 0.7833, 0.9274], ["Si", 0.5753, 0.6224, 0.1622], ["Si", 0.8934, 0.9401, 0.1648], ["O", 0.6468, 0.5144, 0.866], ["N", 0.5659, 0.9014, 0.9864], ["O", 0.709, 0.6336, 0.2068], ["O", 0.4925, 0.6796, 0.2564], ["Si", 0.1209, 0.4763, 0.8887], ["Ti", 0.0543, 0.4659, 0.3753], ["O", 0.1684, 0.6944, 0.5289], ["N", 0.5098, 0.871, 0.6337], ["O", 0.7761, 0.8885, 0.1095], ["N", 0.8643, 0.1892, 0.9035], ["O", 0.336, 0.8102, 0.9297], ["Si", 0.8843, 0.0936, 0.3773], ["O", 0.998, 0.2667, 0.7363], ["Ti", 0.2384, 0.4848, 0.2349], ["Ti", 0.4751, 0.9894, 0.5226], ["O", 0.9588, 0.0454, 0.4865], ["Ti", 0.2786, 0.5863, 0.5207], ["Ti", 0.7497, 0.0317, 0.7759], ["N", 0.883, 0.4383, 0.311], ["O", 0.8312, 0.4294, 0.0104], ["O", 0.4155, 0.6598, 0.5333], ["N", 0.1298, 0.8155, 0.9831], ["O", 0.7897, 0.2661, 0.1591], ["N", 0.119, 0.3794, 0.258], ["Si", 0.4978, 0.7668, 0.529], ["O", 0.3542, 0.8607, 0.2192], ["O", 0.5994, 0.0788, 0.5466], ["O", 0.6395, 0.0698, 0.1267], ["N", 0.2229, 0.5288, 0.3831], ["N", 0.0047, 0.6381, 0.3494], ["O", 0.7817, 0.6124, 0.4436], ["Ti", 0.0423, 0.6942, 0.1939], ["Si", 0.5088, 0.386, 0.2225], ["O", 0.4458, 0.3487, 0.5236], ["O", 0.0873, 0.4879, 0.7477], ["Ti", 0.134, 0.3733, 0.6475], ["N", 0.7612, 0.8911, 0.6934], ["O", 0.1734, 0.1092, 0.2328], ["N", 0.8809, 0.9649, 0.8629], ["O", 0.7655, 0.1422, 0.4249], ["Si", 0.7102, 0.6249, 0.8211], ["Si", 0.8618, 0.2448, 0.7622], ["O", 0.2156, 0.5699, 0.9237], ["Si", 0.5732, 0.3852, 0.4869], ["O", 0.1912, 0.628, 0.1535], ["O", 0.0004, 0.9395, 0.6787], ["N", 0.442, 0.2108, 0.7636], ["O", 0.3318, 0.0156, 0.3922], ["N", 0.9618, 0.7415, 0.7707], ["N", 0.4898, 0.851, 0.4163], ["O", 0.2604, 0.0662, 0.8205], ["O", 0.5548, 0.4884, 0.1499], ["O", 0.5321, 0.4039, 0.7248], ["Si", 0.5385, 0.1809, 0.8755], ["Si", 0.0262, 0.9387, 0.5457], ["Si", 0.6472, 0.3912, 0.8115], ["Ti", 0.947, 0.6045, 0.7263], ["N", 0.7777, 0.5944, 0.6948], ["O", 0.0676, 0.3783, 0.5036], ["Si", 0.6417, 0.931, 0.1072], ["Ti", 0.3996, 0.3467, 0.67], ["O", 0.37, 0.4018, 0.2236], ["Si", 0.2471, 0.055, 0.4911], ["O", 0.0775, 0.0783, 0.9184], ["Si", 0.6399, 0.8155, 0.6905], ["O", 0.5479, 0.2714, 0.1626], ["N", 0.9541, 0.2055, 0.3213], ["O", 0.9798, 0.6037, 0.572], ["Si", 0.3253, 0.1334, 0.7227], ["Ti", 0.2353, 0.7082, 0.0021], ["O", 0.8622, 0.9967, 0.2849], ["Si", 0.8887, 0.5552, 0.0045], ["O", 0.4306, 0.0951, 0.2041], ["N", 0.6307, 0.2896, 0.913], ["O", 0.5861, 0.8746, 0.2175], ["O", 0.5704, 0.3876, 0.3496], ["O", 0.9929, 0.8434, 0.1921], ["O", 0.1595, 0.9558, 0.5212], ["O", 0.995, 0.531, 0.9212], ["Ti", 0.1196, 0.2195, 0.3143], ["O", 0.6151, 0.5063, 0.534], ["O", 0.5349, 0.6745, 0.0382], ["O", 0.6667, 0.2942, 0.5393], ["Si", 0.9067, 0.8724, 0.7545], ["Ti", 0.1335, 0.2119, 0.8396], ["Si", 0.5211, 0.1458, 0.1195], ["N", 0.7939, 0.1499, 0.6719], ["N", 0.9302, 0.6089, 0.1335], ["O", 0.1801, 0.1736, 0.4542], ["Ti", 0.3067, 0.0126, 0.2193], ["O", 0.4689, 0.1517, 0.9881], ["N", 0.2303, 0.2525, 0.6994], ["N", 0.3485, 0.0656, 0.5995], ["O", 0.6184, 0.0729, 0.8398], ["Ti", 0.8368, 0.5914, 0.297]]}, "run_times": ["r²SCAN and HSE06 on the channel's crystal in our DFT code (4 atoms): 11 s on 16 vCPUs (Intel Xeon).", "melt, quench and vibrations of the glass with PET-MAD, 6 runs (115 atoms): 2,251 to 2,947 s each on 4 vCPUs (AMD EPYC).", "r²SCAN relaxation of the glass in our DFT code, 6 runs (115 atoms): 205 to 795 s each on 16 vCPUs (AMD EPYC, Intel Xeon).", "levels of the glass in our DFT code, once with HSE06 and twice with dielectric-dependent PBE0, 6 runs (115 atoms): 289 to 1,061 s each on 16 vCPUs (AMD EPYC, Intel Xeon).", "melt and quench of the insulator on the channel with PET-MAD, 10 runs (299 atoms): 1,010 to 1,672 s each on 16 vCPUs (AMD EPYC, Intel Xeon).", "r²SCAN relaxation of the stack in our DFT code, 10 runs (389 atoms): 369 to 965 s each on 16 vCPUs (AMD EPYC, Intel Xeon)."]}